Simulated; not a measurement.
{"formula": "Cu3SbSe3", "space_group": "Pnma", "property": "point defect", "of": {"defect": "Cu vacancy", "site": ["Cu", "4c", 0.209, 0.25, 0.0532]}, "method": {"name": "r²SCAN supercell at one k-point, searched from several starting structures in PBEsol, corrected for its size, and set against HSE06's band edges", "program": "VASP 6.6.1, with our DFT code for the band edges and the permittivity, and pydefect 0.10.1 for the correction"}, "notes": ["Charges from +1 to −1 were calculated, in a supercell of 56 atoms whose images lie 10.5 Å apart. There, at one mean-value k-point, away from Γ, VASP relaxed nine defect structures with PBEsol, and then, with r²SCAN, the best at each charge that the defect held. A relaxation stops, often at its first step in the second functional, once it is predicted to gain under 4 meV more in the first or 8 meV in the second, and that gain is counted. One that runs out of steps may have up to 50 meV left. The size correction (after Kumagai and Oba) uses a static permittivity of 12.2 to 18.9 by axis. Of two sites it is on the one that is lowest at a charge of −1, by 0.26 eV in PBEsol. Its other charges were started only there, and on another site its levels may differ.", "The remaining notes are on the crystal's structure and ground state.", "r²SCAN puts Cu's and Ag's filled d levels too high, so such a compound's gap is typically 0.6 to 1.1 eV too narrow, and can close."], "caution": "Some of these results are doubtful; see the notes after them.", "values": {"host_band_gap_eV": 1.32, "stable_charges": [0, -1], "transition_levels": [{"charges": "0/-1", "above_valence_band_eV": 0.03, "below_conduction_band_eV": 1.29, "kind": "shallow acceptor"}], "formation_energy_with_fermi_level_at_valence_band_top_eV": {"0": 0.35, "-1": 0.38}, "formation_energy_with_fermi_level_in_mid_gap_eV": -0.28, "growth_for_these_energies": {"favours_the_defect": "most", "chemical_potentials_from_elements_at_0_K_eV": {"Cu": 0.0}, "in_equilibrium_with": ["the phases into which the crystal would decompose, in its place", "elemental Cu"]}}, "structure": {"cell": {"a": 8.017, "b": 10.604, "c": 6.829}, "sites": [["Cu", "4c", 0.209, 0.25, 0.0532], ["Cu", "8d", 0.1034, 0.0508, 0.2269], ["Sb", "4c", 0.2472, 0.25, 0.6165], ["Se", "4c", 0.0089, 0.25, 0.3555], ["Se", "8d", 0.1576, 0.0598, 0.8449]], "relaxed_in": "r²SCAN", "starting_structure": "a measured one from the Crystallography Open Database"}, "ground_state": {"method": "r²SCAN", "program": "our DFT code", "energy_above_hull_meV_per_atom": 31, "magnetic_order": "none"}, "notes_on_the_results": {"notes": ["Aligned by the mean electrostatic potential, HSE06's valence-band top lies 0.57 eV below r²SCAN's, and its conduction-band bottom 0.02 eV above r²SCAN's, whose gap is 0.73 eV with the supercell's settings. These values leave out spin–orbit coupling, which narrows the ground state's gap by 0.03 eV. Unless it is said below, a deep level stays put while those edges move, so its depth changes by that edge's shift.", "The level (0/−1) is shallow: no deeper state of its hole was found by a search that began in PBEsol, and a hydrogen-like model with a calculated band mass of 0.55 free-electron masses binds it by roughly 0.028 eV.", "At a charge of −1, its 4 nearest Se (at first 2.48 to 2.61 Å away) move by under 0.05 Å on average, its 2 nearest Cu (at first 2.57 Å away) move about 0.1 Å inwards, and its nearest Sb (at first 3.00 Å away) moves about 0.2 Å inwards.", "These energies put the crystal 31 meV per atom above its competing phases of other formulas, so it is taken as level with them, which narrows the chemical potentials' range or fixes them.", "With the Fermi level less than 0.93 eV below the conduction-band bottom its energy is below zero, so it would form until it had pushed the Fermi level back."], "on_the_method": {"known_error": "This sort of defect wasn't checked systematically, but donors' levels deeper than 0.1 eV were 0.4 eV from measured ones on average, and anion vacancies' 0.6 eV; formation energies were 0.5 eV off for Schottky and Frenkel pairs, nearly all in halides, and a like calculation of neutral oxygen vacancies was 0.8 eV off."}}, "run_times": {"this_property": ["Our DFT code, HSE06 single point with band energies (28 atoms, 36 k-points, bands at 4 k-points): 9.9 min on 32 vCPUs (AMD EPYC).", "Our DFT code, r²SCAN single point with band energies (28 atoms, 54 k-points, bands at 4 k-points): 16 s on 16 vCPUs (AMD EPYC).", "Our DFT code, r²SCAN DFPT Γ-point phonons, permittivity and Born charges with their ground state (28 atoms, 54 k-points, further k-points of its own for the field's response): 7.7 min on 16 vCPUs (AMD EPYC).", "pydefect, finite-size charge corrections, 8 runs: 2 s each on 4 vCPUs (Intel Xeon), summing to 16 s.", "Its runs, timed or not, include those on the perfect crystal, and any on an element, but not those behind its hull of competing phases."]}}